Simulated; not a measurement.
{"formula": "CrNi14Ir", "space_group": "Amm2", "property": "magnetic ground state among collinear orders", "method": {"name": "r²SCAN", "program": "dft", "known_error": "On metals of V to Ni other than oxides and halides in our tests, it told rightly whether a magnet has a net moment or is an antiferromagnet in 82 of 96, made strong magnets' net moments 14% too large on average, and gave moments to 13 of 22 that have no magnetic order. Its competing phases and elements may have used any of our builds. Put on one zero, their energies agreed within 0.13 meV per atom in nine of ten, but about one magnetic run in fifty ended in another state."}, "notes": ["The moments are spins alone, and a site's is that within a sphere whose radius is about 0.4 of its atom's shortest bond.", "A label such as Ni1 counts that element's sites, in the structure's order.", "The values with spin–orbit coupling rest on a further run, with no atom moved and the spins started along c. All the others leave it out.", "Moments that are too large can reverse the polarisation's sign, as they do in iron.", "r²SCAN puts the magnetic metals Cr, Fe and Co too low in energy beside many of their compounds, so one that has been made can seem unstable, most of all where that element is among its competing phases.", "In our tests r²SCAN made most magnetic metals' net moments too large, a few by over half. A weak moment can be several times too large, and even a large one may not be real."], "caution": "Some of these results are doubtful; see the notes after them.", "values": {"magnetic_order": "ferromagnetic", "kind_of_order_is_decided_in_this_method": false, "net_moment_μB_per_formula_unit": 12.63, "magnetisation_T": 0.84, "site_moments_μB": {"Cr": 2.4, "Ni1": 0.75, "Ni2": 0.81, "Ni3": 0.87, "Ni4": 0.87, "Ni5": 0.55, "Ni6": 0.84, "Ni7": 0.74, "Ir": 0.22}, "spin_polarisation_at_fermi_level_percent": -57, "with_spin_orbit": {"sizes_of_spin_moments_μB": {"Cr": 2.39, "Ni": {"from": 0.56, "to": 0.87}, "Ir": 0.21}, "net_spin_moment_μB_per_formula_unit": 12.62}, "without_it_on_the_same_k_points": {"sizes_of_spin_moments_μB": {"Cr": 2.39, "Ni": {"from": 0.57, "to": 0.88}, "Ir": 0.22}, "net_spin_moment_μB_per_formula_unit": 12.71}, "list_of_orders": [{"order": "parallel spins", "energy_meV_per_magnetic_atom": 0}, {"order": "parallel spins on Cr with Ni1, Ni2, Ni3, Ni4, Ni5, Ni6 and Ni7 opposed", "energy_meV_per_magnetic_atom": 2.4}, {"order": "spins opposed in all of the Ni6–Ni6 pairs at 2.47 Å, none of the Cr–Ni3 pairs at 2.54 Å, none of the Cr–Ni4 pairs at 3.53 Å and all of the Ni3–Ni3 pairs at 4.02 Å", "energy_meV_per_magnetic_atom": 39}]}, "structure": {"cell": {"a": 8.169, "b": 4.963, "c": 8.666}, "sites": [["Cr", "2a", 0, 0, 0], ["Ni", "2b", 0.5, 0, 0.1651], ["Ni", "2b", 0.5, 0, 0.6648], ["Ni", "4c", 0.254, 0, 0.8311], ["Ni", "4c", 0.253, 0, 0.3296], ["Ni", "4d", 0, 0.251, 0.248], ["Ni", "4e", 0.5, 0.2514, 0.9141], ["Ni", "8f", 0.2555, 0.2479, 0.0813], ["Ir", "2a", 0, 0, 0.4974]], "relaxed_in": "r²SCAN", "starting_structure": "a calculated one from the Alexandria database"}, "ground_state": {"method": "r²SCAN", "program": "dft", "energy_above_hull_meV_per_atom": 57}, "notes_on_the_results": {"notes": ["By their coarse meshes of k-points, the list's energies can be several meV off.", "The polarisation is averaged over about 0.1 eV, and is negative since it favours the minority spin.", "The magnetic order is undecided, since the lowest states are too close to rank with confidence. One of them has a net moment of 7.0 μB per formula unit, and the values are for another.", "This is the lowest state found from 27 collinear starts. The list's distances and energies, per Cr or Ni atom, are from rougher runs with fewer k-points, on the structure relaxed from parallel spins. With the two compared states relaxed and with the full k-points, the best other state lies 38 meV per Cr or Ni atom higher. The list leaves out further states, from +42 up."]}}